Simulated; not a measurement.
{"formula": "Au(HF2)F4", "space_group": "C2", "property": "relaxed structure and formation energy", "method": {"name": "r²SCAN+rVV10", "program": "our DFT code", "known_error": "On molecular and organic crystals with hydrogen in our tests, none with a Hubbard U, it put 14 formation energies 0.1 eV per atom below their measured enthalpies, and made volumes 5% too small, on average. Its competing phases and elements may have used any of our builds. Put on one zero, their energies agreed within 0.13 meV per atom in nine of ten, but about one magnetic run in fifty ended in another state."}, "notes": ["The values with spin–orbit coupling rest on a further run, with no atom moved. All the others leave it out. In our tests on six compounds, our DFT code and VASP differed by 0.01 eV per atom on average in the coupling's effect on the formation energy.", "The hull is built from a list of measured and predicted phases of these elements, in the same method. Most of those were relaxed by a learned potential and then loosely by DFT, which in a few left the potential's cell as it was.", "In our tests the cohesive energies of 22 transition metals missed by 0.4 eV per atom on average, and a compound carries its elements' errors in proportion.", "A label such as F1 counts that element's sites, in the structure's order.", "The formation energy is relative to fcc Au, H₂ molecules and F₂ molecules.", "In our tests on compounds of Rh, Ir, Pd, Pt or Au with oxygen or a halogen, the gap in r²SCAN+rVV10 was typically 30 to 50% narrower than HSE06's, which may itself be too wide."], "values": {"formation_energy_eV_per_atom": -1.155, "energy_above_hull_meV_per_atom": 0, "cohesive_energy_eV_per_atom": 2.59, "band_gap_eV": 1.94, "gap_is_direct": false, "least_direct_gap_eV": 2.05, "density_g_per_cm3": 5.56, "volume_Å3_per_atom": 11.64, "magnetic_order": "none", "formation_energy_with_spin_orbit_eV_per_atom": -1.188, "band_gap_with_spin_orbit_eV": 1.97, "least_direct_gap_with_spin_orbit_eV": 2.03, "dimensions_of_bonding": 1, "is_polar": true, "nearest_neighbours_Å": {"H–F": 1.15, "Au–F": 1.87}, "neighbours": {"Au": "6 F (2 at 1.87, 2 at 1.90 and 2 at 1.99 Å) [AuF₆ octahedron, angles 86 to 93°]", "H": "2 F at 1.15 Å (179° apart)", "F1": "1 H at 1.15 Å and 1 Au at 1.99 Å", "F2": "1 Au at 1.87 Å", "F3": "1 Au at 1.90 Å"}, "lowest_mixture_of_other_formulas": [{"formula": "AuF5", "space_group": "P2_1/c", "share_of_atoms": 0.75, "formation_energy_eV_per_atom": -0.967, "structure_is_by_analogy": true}, {"formula": "HF", "space_group": "Cmc2_1", "share_of_atoms": 0.25, "formation_energy_eV_per_atom": -1.678, "structure_is_from": "our own calculations"}], "energy_above_that_mixture_meV_per_atom": -10}, "structure": {"cell": {"a": 4.875, "b": 8.382, "c": 4.59, "beta": 96.66}, "sites": [["Au", "2a", 0, 0, 0], ["H", "2b", 0, 0.8367, 0.5], ["F", "4c", 0.1216, 0.8353, 0.7311], ["F", "4c", 0.1269, 0.1582, 0.7616], ["F", "4c", 0.157, 0.4975, 0.7551]], "relaxed_in": "r²SCAN+rVV10", "before_relaxation": {"source": "a guess, made by putting other elements into another crystal's structure, and relaxing or resizing it with learned potentials", "space_group": "P1", "cell": {"a": 4.979, "b": 5.065, "c": 5.068, "alpha": 62.24, "beta": 67.17, "gamma": 69.54}, "sites": [["Au", "1a", 0, 0, 0], ["H", "1a", 0.4914, 0.7045, 0.1726], ["F", "1a", 0.2434, 0.9103, 0.6418], ["F", "1a", 0.2502, 0.2491, 0.9181], ["F", "1a", 0.2733, 0.6542, 0.24], ["F", "1a", 0.7575, 0.715, 0.0884], ["F", "1a", 0.7603, 0.0768, 0.3654], ["F", "1a", 0.7635, 0.3384, 0.7679]]}}, "notes_on_the_results": {"notes": ["DFT reaches this structure both by itself and after a learned potential has taken the relaxation's first steps. No distortion of lower symmetry was looked for, except any that an order of spins or orbitals brings, so the crystal may be unstable against one.", "The crystal's relaxation began in space group P1 with 8 atoms in the primitive cell, and ended within 0.03 Å of the higher symmetry of space group C2.", "The strongest bonds, judged by their lengths, form chains, and the shortest contact between those is F–F at 2.64 Å.", "The AuF₅ in the mixture lies 11 meV per atom below a measured form, which is in space group Pnma (COD 1510145).", "No other structure of this formula was found to lie lower.", "No moments survive from a start with parallel spins.", "The band gap is indirect, from the zone-boundary point k = (0.5, 0.5, 0) to the zone-boundary point k = (0, 1, 0.5). The least direct gap lies at the zone-boundary point k = (0.5, 0.5, −0.5). Here k is in the reciprocal axes of the conventional cell."]}, "run_times": {"relaxation_and_ground_state": ["The learned potential PET-MAD, first guess at the structure, which DFT may not use (8 atoms): 17 s on 4 vCPUs (AMD EPYC).", "Our DFT code, r²SCAN+rVV10 single point, 3 runs (8 atoms): from 7 s (64 k-points) to 18 s (120 k-points, spin-polarised) on 4 vCPUs (Intel Xeon), summing to 40 s.", "Our DFT code, r²SCAN+rVV10 relaxation, 4 runs (8 atoms): from 4 s (120 k-points, 3 steps) to 18 s (448 k-points, 2 steps) on 16 vCPUs, summing to 46 s.", "Our DFT code, r²SCAN+rVV10 relaxation (8 atoms, 64 k-points, 5 steps): 8 s on 4 vCPUs (AMD EPYC).", "Our DFT code, r²SCAN+rVV10 single point with band energies (8 atoms, 120 k-points, bands at 355 k-points): 5 s on 16 vCPUs (AMD EPYC).", "Our DFT code, r²SCAN+rVV10 single point with band energies (8 atoms, 120 k-points, bands at 82 k-points): 21 s on 4 vCPUs (Intel Xeon).", "Our DFT code, r²SCAN+rVV10+SOC single point with band energies (8 atoms, 64 k-points, bands at 11 k-points): 8 s on 16 vCPUs (Intel Xeon).", "Together these used 21 vCPU-minutes."]}}